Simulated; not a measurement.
{"material": "amorphous SiO₂/largely crystalline HfO₂ with an oxide layer of Pr", "family": "dipole layers between amorphous silica and largely crystalline hafnia", "design": {"dopant": "Pr", "codopant": null, "share": 50}, "added_cations_1e14_per_cm2": {"Pr": 7.26}, "method": "Learned potentials made this structure. NEP89 quenched the two films, and PET-MAD relaxed them, and then, with every mass set to 25 u, melted the middle of the stack at 5000 K, held it at 3200 K for 4.5 ps, cooled it to 1400 K in 9 ps and then to 100 K, and relaxed it. r²SCAN in our DFT code at 500 eV (PAW, Γ point, dipole correction) then relaxed it for up to 12 steps, towards 0.12 eV/Å. Atoms tagged 0 stayed where the potentials put them, and those tagged 2 moved as one body. The undoped stacks' and crystalline oxides' values were calculated beforehand in our DFT code, with the same PAW files. A threshold shift is the vacuum step of a blank, which is the same stack with a layer of HfO₂, less this stack's. The learned potential is poor for open 4f shells, so it melted La in place of Pr, and only the DFT relaxation tells the two apart. There Pr is trivalent, with its 4f electrons held in the core, so their levels are left out of the gap.", "check_against_measurements": "This method missed its check: for six elements, differences between mean shifts were 0.32 V off, where 0.25 was allowed and predicting no change gives 0.44. That supports a large change's direction, and not its size. The other quantities are unchecked. No measured shift was compared for Pr.", "limits": "There is no silicon channel, gate metal or fixed charge, and the layer was put at the interface by hand. The potentials have no explicit long-range electrostatics. PET-MAD's energies favour large dipoles more than r²SCAN's do, so it probably exaggerates differences between layers. The slab's free faces can set its gap. The melt's height is fixed by an assumed volume for each oxide, which the added thickness mostly repeats.", "note": "This is one small glass. Its step scatters from glass to glass by 0.6 to 1.2 V, depending on the layer, so only the mean of many is a prediction. A state's shares are as our DFT code divides it among the atoms, and another division would give other shares.", "caution": "Some of these results are doubtful; see the notes after them.", "zero_of_the_shifts": "The blank only adds HfO₂ to HfO₂, which should shift nothing, yet its vacuum step lies 0.26 ± 0.05 V from that of the stack with no layer, for an unknown cause. So the zero of these shifts is unsure by about that much, and those from the blank were mostly more negative than the measured ones.", "threshold_shift_of_all_cells_V": {"mean": -0.682, "standard_error": 0.071, "cells": 128, "mean_from_the_stack_with_no_layer": -0.417}, "r2SCAN": {"vacuum_step_hafnia_less_silica_eV": -3.015, "slab_gap_eV": 2.439, "highest_filled_state_shares": {"Si": 0.02, "O": 0.95, "Hf": 0.0, "Pr": 0.03}, "lowest_empty_state_shares": {"Si": 0.0, "O": 0.39, "Hf": 0.61, "Pr": 0.0}, "threshold_shift_V": 1.471, "largest_force_left_eV_per_angstrom": 0.072, "dopants": {"Pr": {"effective_coordination_number": 5.38, "oxygen_bond_angstrom": 2.418, "share_of_its_oxygens_on_Si": 0.62, "share_of_its_oxygens_on_Hf": 0.38}}, "Si_O_Si_bridges": 40, "oxygens_on_one_Si": 16, "O_O_bonds": 0}, "structure_from_the_learned_potentials": {"cell_angstrom": [10.5, 10.5, 30.0], "elements": "Si O Si Si Si O O O O Si O O Si O O O O O Si O O Si O O Si Si O Si O Si O O O O Si O O Si O Si O O O Si Si O Si Si Si O Si O O O Si O O O O O O O O Si O O O O O Si O O Hf O Hf O O O O O O Hf O O O Hf Hf O Hf O O Hf Hf Hf O O Hf O Hf O O Hf Hf Hf O Hf O O O Hf O O Hf Hf Hf O O O O O O Hf O O Hf O O O O O O O O O O Hf O O Hf Hf O O O O Pr Pr Pr O O Pr O Pr Pr O O O O Pr Pr O O O O O", "tags": "00001001110001000001110011011001110110111000011011000011100110111100100022121212221221212222211121112112212222112212212112211122222111111211111111111111111111111111", "positions_angstrom": [[8.664, 9.329, 6.485], [10.185, 8.838, 6.424], [7.684, 6.596, 6.338], [7.259, 2.282, 8.764], [3.373, 0.088, 11.062], [2.057, 10.131, 6.406], [5.978, 1.662, 7.97], [3.717, 7.072, 9.569], [1.734, 8.373, 13.264], [2.942, 2.51, 9.337], [9.453, 3.037, 5.491], [3.985, 9.291, 7.881], [4.941, 5.082, 6.511], [10.114, 10.42, 9.726], [10.035, 4.465, 7.74], [1.264, 8.725, 8.47], [8.048, 9.364, 8.005], [1.68, 3.224, 8.537], [7.469, 8.053, 8.804], [2.118, 10.387, 14.966], [0.196, 8.226, 11.076], [5.284, 5.32, 12.372], [6.226, 5.941, 5.995], [8.746, 0.332, 5.874], [4.295, 5.503, 9.536], [0.195, 8.529, 12.689], [8.416, 2.32, 7.648], [7.439, 1.5, 15.959], [2.022, 4.016, 12.162], [5.539, 1.998, 6.424], [4.389, 0.881, 6.154], [3.039, 3.901, 14.649], [0.846, 5.647, 14.887], [7.444, 1.283, 10.006], [3.386, 0.126, 7.195], [3.28, 1.701, 10.733], [10.271, 2.743, 11.433], [2.026, 5.938, 6.358], [9.79, 7.421, 13.51], [2.814, 9.496, 13.813], [7.267, 3.8, 9.395], [6.88, 1.986, 5.502], [7.811, 8.13, 5.737], [4.512, 8.522, 9.182], [0.859, 4.606, 8.654], [8.275, 5.442, 17.277], [3.292, 4.23, 13.128], [1.22, 8.806, 6.848], [0.521, 4.112, 11.59], [5.409, 5.588, 10.75], [9.922, 4.499, 6.111], [8.8, 5.603, 5.716], [1.813, 5.718, 7.959], [5.887, 7.891, 8.664], [10.088, 5.869, 13.928], [10.092, 9.941, 13.16], [3.481, 10.448, 12.667], [4.932, 5.23, 8.115], [3.539, 5.602, 5.893], [3.816, 5.86, 12.986], [6.693, 5.807, 12.903], [0.9, 5.006, 5.595], [1.999, 9.917, 10.642], [0.713, 9.3, 9.899], [7.927, 7.748, 10.295], [0.439, 4.96, 10.161], [4.967, 3.49, 6.2], [1.839, 7.519, 6.105], [10.116, 5.149, 12.452], [8.409, 1.913, 6.077], [7.998, 6.759, 7.952], [3.024, 1.074, 8.439], [6.28, 5.277, 22.983], [7.391, 3.527, 22.693], [4.736, 10.349, 20.331], [10.113, 0.025, 22.495], [2.896, 3.19, 19.609], [7.722, 1.778, 24.507], [8.892, 5.534, 20.174], [4.913, 1.774, 24.459], [10.112, 3.52, 22.491], [3.615, 0.024, 24.082], [6.17, 8.555, 16.639], [2.143, 0.024, 22.69], [7.393, 0.029, 22.693], [2.065, 8.872, 18.955], [1.028, 1.774, 22.972], [6.126, 5.203, 20.87], [1.03, 8.774, 22.974], [2.471, 8.775, 24.504], [2.47, 1.777, 24.498], [8.868, 3.524, 24.08], [1.03, 5.273, 22.973], [10.0, 3.653, 20.378], [0.415, 1.781, 20.636], [8.693, 1.562, 14.963], [6.28, 8.778, 22.981], [5.755, 3.644, 18.704], [10.15, 7.075, 20.361], [0.838, 5.215, 20.876], [4.864, 0.027, 22.499], [5.197, 7.075, 20.368], [2.108, 5.12, 19.016], [8.867, 0.027, 24.082], [7.724, 5.276, 24.509], [1.761, 1.758, 18.423], [10.165, 1.775, 24.451], [4.914, 5.276, 24.457], [2.142, 7.024, 22.691], [6.277, 1.778, 22.982], [7.832, 0.442, 17.204], [3.758, 5.591, 20.08], [3.616, 7.024, 24.083], [3.613, 3.524, 24.082], [9.976, 10.387, 20.307], [10.11, 7.023, 22.491], [4.914, 8.774, 24.454], [2.94, 0.275, 19.518], [2.471, 5.274, 24.503], [0.611, 10.35, 18.606], [5.683, 1.794, 20.666], [8.87, 7.025, 24.082], [7.724, 8.781, 24.508], [0.54, 3.763, 18.641], [4.661, 3.685, 20.389], [3.765, 8.439, 19.966], [4.862, 7.025, 22.498], [10.166, 5.273, 24.448], [4.862, 3.525, 22.499], [2.143, 3.526, 22.686], [10.166, 8.77, 24.45], [8.239, 0.584, 19.824], [6.554, 7.004, 18.898], [5.221, 5.634, 15.742], [3.289, 1.703, 17.218], [7.58, 8.977, 17.932], [8.916, 8.54, 16.636], [7.392, 7.028, 22.698], [7.024, 1.742, 18.803], [7.347, 5.104, 18.916], [0.462, 1.832, 16.854], [6.078, 8.851, 20.918], [8.255, 3.227, 19.524], [0.829, 8.804, 20.871], [8.033, 5.492, 10.621], [4.609, 3.466, 16.298], [9.783, 3.82, 16.352], [5.899, 1.334, 15.521], [1.107, 6.974, 18.946], [3.028, 6.568, 15.423], [3.599, 4.012, 9.774], [4.376, 10.119, 16.391], [9.028, 0.852, 11.413], [5.736, 0.062, 18.633], [7.446, 2.825, 16.946], [4.533, 9.626, 10.383], [8.834, 5.194, 14.673], [7.126, 6.704, 15.348], [10.342, 10.374, 15.706], [3.988, 8.638, 14.536], [2.852, 5.044, 17.258], [4.784, 3.745, 12.602], [2.738, 8.513, 17.193], [9.012, 8.546, 19.642]]}, "structure_after_r2SCAN": {"cell_angstrom": [10.5, 10.5, 30.0], "elements": "Si O Si Si Si O O O O Si O O Si O O O O O Si O O Si O O Si Si O Si O Si O O O O Si O O Si O Si O O O Si Si O Si Si Si O Si O O O Si O O O O O O O O Si O O O O O Si O O Hf O Hf O O O O O O Hf O O O Hf Hf O Hf O O Hf Hf Hf O O Hf O Hf O O Hf Hf Hf O Hf O O O Hf O O Hf Hf Hf O O O O O O Hf O O Hf O O O O O O O O O O Hf O O Hf Hf O O O O Pr Pr Pr O O Pr O Pr Pr O O O O Pr Pr O O O O O", "tags": "00001001110001000001110011011001110110111000011011000011100110111100100022121212221221212222211121112112212222112212212112211122222111111211111111111111111111111111", "positions_angstrom": [[8.664, 9.329, 6.485], [10.185, 8.838, 6.424], [7.684, 6.596, 6.338], [7.259, 2.282, 8.764], [3.349, 0.078, 11.046], [2.057, 10.131, 6.406], [5.978, 1.662, 7.97], [3.717, 7.074, 9.58], [1.74, 8.264, 13.25], [2.944, 2.509, 9.332], [9.453, 3.037, 5.491], [3.985, 9.291, 7.881], [4.941, 5.082, 6.511], [10.063, 10.324, 9.757], [10.035, 4.465, 7.74], [1.264, 8.725, 8.47], [8.048, 9.364, 8.005], [1.68, 3.224, 8.537], [7.469, 8.053, 8.804], [2.14, 10.256, 14.96], [0.241, 8.125, 11.059], [5.305, 5.315, 12.315], [6.226, 5.941, 5.995], [8.746, 0.332, 5.874], [4.292, 5.504, 9.524], [0.205, 8.427, 12.661], [8.416, 2.32, 7.648], [7.429, 1.451, 15.82], [2.043, 3.966, 12.112], [5.539, 1.998, 6.424], [4.389, 0.881, 6.154], [3.082, 3.85, 14.57], [0.801, 5.517, 14.898], [7.44, 1.316, 10.03], [3.386, 0.126, 7.195], [3.266, 1.694, 10.736], [10.32, 2.653, 11.427], [2.026, 5.938, 6.358], [9.8, 7.323, 13.49], [2.82, 9.402, 13.764], [7.237, 3.811, 9.345], [6.88, 1.986, 5.502], [7.811, 8.13, 5.737], [4.512, 8.522, 9.182], [0.859, 4.606, 8.654], [8.238, 5.444, 17.163], [3.332, 4.172, 13.046], [1.22, 8.806, 6.848], [0.536, 4.039, 11.558], [5.443, 5.591, 10.709], [9.922, 4.499, 6.111], [8.8, 5.603, 5.716], [1.813, 5.718, 7.959], [5.887, 7.891, 8.664], [10.077, 5.765, 13.896], [10.101, 9.842, 13.14], [3.446, 10.412, 12.656], [4.932, 5.23, 8.115], [3.539, 5.602, 5.893], [3.814, 5.818, 12.915], [6.697, 5.837, 12.866], [0.9, 5.006, 5.595], [1.968, 9.909, 10.648], [0.705, 9.25, 9.903], [7.926, 7.748, 10.296], [0.411, 4.926, 10.16], [4.967, 3.49, 6.2], [1.839, 7.519, 6.105], [10.122, 5.058, 12.427], [8.409, 1.913, 6.077], [7.998, 6.759, 7.952], [3.024, 1.074, 8.439], [6.243, 5.265, 22.849], [7.355, 3.516, 22.558], [4.726, 10.325, 20.191], [10.076, 0.013, 22.361], [2.88, 3.171, 19.487], [7.685, 1.766, 24.372], [8.885, 5.515, 20.048], [4.876, 1.763, 24.324], [10.075, 3.508, 22.356], [3.579, 0.013, 23.947], [6.24, 8.528, 16.48], [2.107, 0.012, 22.555], [7.356, 0.018, 22.559], [2.075, 8.826, 18.814], [0.991, 1.762, 22.838], [6.111, 5.19, 20.746], [0.993, 8.763, 22.84], [2.434, 8.764, 24.37], [2.434, 1.765, 24.364], [8.831, 3.513, 23.945], [0.993, 5.262, 22.839], [10.005, 3.636, 20.221], [0.419, 1.767, 20.526], [8.7, 1.528, 14.846], [6.244, 8.767, 22.847], [5.744, 3.626, 18.576], [10.143, 7.057, 20.222], [0.826, 5.199, 20.753], [4.827, 0.016, 22.364], [5.18, 7.061, 20.234], [2.11, 5.102, 18.865], [8.83, 0.015, 23.947], [7.687, 5.264, 24.374], [1.803, 1.728, 18.256], [10.128, 1.764, 24.317], [4.877, 5.264, 24.323], [2.105, 7.013, 22.556], [6.24, 1.766, 22.848], [7.84, 0.431, 17.092], [3.747, 5.568, 19.961], [3.579, 7.012, 23.948], [3.577, 3.513, 23.947], [9.994, 10.376, 20.152], [10.074, 7.012, 22.357], [4.877, 8.762, 24.32], [2.94, 0.237, 19.378], [2.434, 5.263, 24.369], [0.621, 10.311, 18.454], [5.684, 1.776, 20.542], [8.833, 7.013, 23.948], [7.687, 8.769, 24.374], [0.525, 3.772, 18.49], [4.643, 3.672, 20.245], [3.748, 8.422, 19.872], [4.826, 7.013, 22.364], [10.129, 5.261, 24.314], [4.826, 3.513, 22.365], [2.106, 3.515, 22.552], [10.129, 8.758, 24.316], [8.258, 0.59, 19.707], [6.542, 7.004, 18.78], [5.229, 5.583, 15.618], [3.347, 1.652, 17.102], [7.614, 8.944, 17.789], [8.995, 8.552, 16.541], [7.355, 7.016, 22.564], [7.022, 1.717, 18.677], [7.335, 5.101, 18.797], [0.496, 1.81, 16.727], [6.061, 8.833, 20.799], [8.278, 3.213, 19.328], [0.82, 8.782, 20.744], [8.062, 5.482, 10.558], [4.684, 3.402, 16.165], [9.724, 3.758, 16.262], [5.901, 1.246, 15.367], [1.093, 6.949, 18.815], [3.048, 6.474, 15.307], [3.6, 4.013, 9.78], [4.395, 10.044, 16.267], [9.035, 0.804, 11.425], [5.736, 0.021, 18.503], [7.377, 2.798, 16.778], [4.521, 9.628, 10.384], [8.791, 5.097, 14.583], [7.122, 6.653, 15.198], [10.34, 10.36, 15.578], [4.024, 8.552, 14.448], [2.937, 4.986, 17.167], [4.846, 3.728, 12.545], [2.831, 8.395, 17.118], [9.011, 8.534, 19.522]]}, "notes_on_the_results": {"known_limit": "Where our DFT code holds a lanthanide's 4f shell in the core, it uses pslibrary's PAW files with an added f projector. That projector was set by agreement with VASP, so a repeat in VASP isn't wholly independent. "}, "run_times": ["melt and quench of 2 cells with the learned potential PET-MAD, 64 runs (164 atoms): 1,977 to 4,476 s each on 4 vCPUs (AMD EPYC, Intel Xeon).", "r²SCAN relaxation in our DFT code, 128 runs (164 atoms): 141 to 1,120 s each on 16 vCPUs (AMD EPYC, Intel Xeon).", "HSE06 single point in our DFT code, 4 runs (164 atoms): 504 to 854 s each on 16 vCPUs (AMD EPYC, Intel Xeon)."]}